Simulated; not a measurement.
{"film": "amorphous Ga–Zn oxide (Ga:Zn = 2:1)", "defect": "an oxygen vacancy", "method": "Plane-wave PAW DFT in VASP 6.6.1, with the potentials In_d, Ga_d_GW, Zn, O and H, at 450 eV, in a periodic amorphous cell of about 72 metal atoms, made self-consistent at the one k-point (¼, ¼, ¼). Each run begins with a rough one in PBEsol, which in a charged cell gives a BRMIX warning, as it starts from neutral atoms. Every run is a single point at a structure that r²SCAN relaxed in our DFT code, in a cell that a learned potential had quenched. A defect's structure is a minimum from a search about one site. It needn't be the lowest there, nor its charge the stable one. The cell has one defect for about 100 O, and a uniform background cancels any charge. Its O are matched to the perfect film's by the least movement, which also names any vacant site, and a distance from the defect is from the nearest of that site and its H. The O K edge is the absorption of X-rays by one O's 1s electron, in the dipole approximation, as the mean of three polarisations. The cell is made self-consistent, without spin, with a whole 1s electron or half of one taken from that O and from the cell, in the meta-GGA r²SCAN or LAK. With that density held, the empty levels are found at four special k-points. A line's energy is its level, plus the cost in total energy of the whole hole in the same functional, plus one constant for each method, which puts crystalline ZnO's highest peak at 537.6 eV, the median of seven published spectra, which span 1.1 eV. Lines are Gaussians, 1 eV wide at half height, and there are no vibrations or excitations of a second electron. Everything is for 528 to 548 eV. The edge is where the cross-section first reaches 0.25 Mb, the mean energy is weighted by it, and a peak is a maximum that stands out by 3% of the highest. An initial-state shift is the depth of r²SCAN's 1s level with no hole, less the mean in the perfect cell. For that, the levels of the half of the atoms that lie furthest from the defect are aligned with the perfect cell's. The O is the hydroxyl's, or at a vacancy the one within 4 Å whose level the vacancy changes most, up or down. It's compared with the O at the same site of the perfect film. A film's spectrum would be the mean over all its O. In, Ga and Zn count as bonded to O within 2.65, 2.35 and 2.5 Å, and to H within 2.45, 2.2 and 2.25, and H to O within 1.3.", "film's_making": "The film is modelled by 8 cubic, periodic and stoichiometric cells of 168 atoms, with no surface and no hydrogen of their own. A learned potential cooled each from a melt, at 10 K/ps from 1,900 to 700 K, at no pressure. r²SCAN relaxed the cells to zero pressure, though a cube keeps a shear stress of about 1 GPa, and aged them: it put a vacancy (neutral, and +2) or a proton at each O, or a hydride beside each metal atom, relaxed, undid that and relaxed again, and kept any form that was over 0.04 eV lower with no O–O or metal–metal bond. A wider search can still find lower ones. A sputtered or ALD film isn't made so, and its structure may differ.", "known_errors": "At three sites in r²SCAN with a whole hole, a 3×3×3 mesh in place of the four k-points changed the cross-section by 1% on average, and moved the edge and peaks by at most 0.1 eV, though a faint peak can come or go. No larger cell was tried, and no second code has repeated a spectrum.", "lab_check": "Six measured peaks of crystalline β-Ga₂O₃, In₂O₃ and Mg(OH)₂ were compared with our nearest ones. On the scale that we had fixed beforehand, from the highest peaks of ZnO and MgO, r²SCAN's with a whole hole were 1.0 eV off on average, or 30% of the peaks' spacing, which misses our bar of 15%. That matched different peaks of MgO, so after seeing the spectra we set the scale here on ZnO alone. On it the miss is 0.5 eV (15%) with a whole hole in either functional, which is no fresh test. Half a hole does as well on the oxides, but gives no separate first peak in the hydroxide. The heights weren't checked, and we found no measured spectrum of a film like these or of a defect.", "series": "O K edges: oxygen vacancies in amorphous Ga–Zn oxide (Ga:Zn = 2:1)", "cell": {"name": "cell 2, site 87", "atoms_with_no_defect": "Ga48 Zn24 O96", "side_Å": 12.77, "film's_density_g/cm³": 5.08}, "charge": "0", "metals_about_the_vacant_site_in_the_perfect_film": "GaZn2", "atoms_within_4_Å_of_the_defect_or_described_below,_by_their_numbers_in_this_cell,_xyz_in_Å": "the vacant site: 0.00 0.00 0.00; Zn 53: -0.45 -0.93 0.77; Ga 11: -0.74 1.40 0.89; O 147: -2.04 1.42 -0.73; Zn 59: 0.37 -0.05 -2.73; O 166: 2.60 0.76 0.56; O 100: -1.07 -2.56 0.22; O 143: 0.09 2.89 0.14; O 82: 0.65 -1.21 2.59; Ga 1: 2.20 -0.38 2.03; Zn 49: 1.82 2.47 -0.47; O 102: 1.92 1.24 -2.11; O 128: 1.21 -1.70 -2.35; Zn 58: -0.15 -2.89 -1.51; O 92: -2.46 1.41 1.70; O 87: -0.03 1.83 2.77; Ga 9: 3.21 0.25 -1.12; Ga 46: -3.47 0.72 0.25; O 90: -1.29 0.45 -3.39; Ga 35: -2.12 1.79 -2.47; Zn 71: -0.31 0.22 3.78; O 106: -3.65 -0.90 -0.60", "about_this_form": ["The film doesn't go back once this defect is undone, so its changes include a lasting rearrangement."], "O": "atom 82", "is": "the most changed O within 4 Å", "neighbours_(and_how_many_O_each_metal_has)": "Ga at 1.85 Å (4 O), Zn at 1.94 Å (4 O), Zn at 2.09 Å (4 O), Zn at 2.14 Å (2 O)", "from_the_defect_Å": 2.93, "in_the_perfect_film": "Ga at 1.80 Å (4 O), Zn at 2.03 Å (4 O), Zn at 2.06 Å (5 O), Zn at 2.14 Å (4 O)", "moved_from_there_Å": 0.2, "initial-state_shift_in_r²SCAN_eV": 0.36, "of_which_the_change_from_the_perfect_film_eV": 0.64, "absorption_in_the_perfect_film": {"cross-section_in_Mb_at_every_0.5_eV_from_528_eV": {"r²SCAN, whole hole": "0.00 0.00 0.00 0.00 0.00 0.01 0.05 0.15 0.28 0.40 0.56 0.66 0.74 0.90 0.97 1.00 1.02 0.94 0.88 0.91 0.94 0.87 0.66 0.52 0.49 0.48 0.45 0.45 0.45 0.42 0.40 0.38 0.31 0.25 0.26 0.31 0.37 0.40 0.37 0.35 0.36", "r²SCAN, half a hole": "0.00 0.00 0.00 0.00 0.00 0.02 0.06 0.13 0.21 0.34 0.52 0.63 0.71 0.79 0.90 1.06 1.14 1.01 0.98 1.09 1.20 1.11 0.92 0.81 0.73 0.65 0.59 0.57 0.54 0.53 0.53 0.45 0.35 0.31 0.34 0.40 0.44 0.43 0.41 0.42 0.42", "LAK, whole hole": "0.00 0.00 0.00 0.00 0.00 0.01 0.07 0.18 0.30 0.41 0.56 0.64 0.76 0.92 0.96 0.97 0.94 0.87 0.88 0.91 0.92 0.81 0.60 0.49 0.48 0.46 0.43 0.43 0.42 0.39 0.37 0.37 0.30 0.25 0.25 0.30 0.36 0.39 0.36 0.35 0.36"}, "peaks_in_eV_(and_Mb)": {"r²SCAN, whole hole": "535.9 (1.02), 538.0 (0.94), 546.5 (0.40)", "r²SCAN, half a hole": "535.9 (1.14), 538.0 (1.20)", "LAK, whole hole": "535.5 (0.97), 537.8 (0.92), 546.5 (0.39)"}, "edge_eV": {"r²SCAN, whole hole": 531.88, "r²SCAN, half a hole": 532.18, "LAK, whole hole": 531.78}, "mean_energy_eV": {"r²SCAN, whole hole": 538.53, "r²SCAN, half a hole": 538.91, "LAK, whole hole": 538.46}}, "absorption_with_the_defect": {"cross-section_in_Mb_at_every_0.5_eV_from_528_eV": {"r²SCAN, whole hole": "0.00 0.00 0.00 0.00 0.00 0.00 0.01 0.09 0.29 0.54 0.71 0.75 0.74 0.89 1.05 1.04 1.06 1.07 0.95 0.91 0.83 0.66 0.54 0.46 0.42 0.41 0.40 0.38 0.36 0.35 0.35 0.37 0.38 0.34 0.29 0.28 0.30 0.34 0.34 0.32 0.32", "r²SCAN, half a hole": "0.00 0.00 0.00 0.00 0.00 0.01 0.04 0.13 0.28 0.46 0.64 0.69 0.74 0.88 0.96 1.07 1.29 1.27 1.17 1.17 1.05 0.92 0.77 0.65 0.61 0.58 0.53 0.48 0.45 0.44 0.45 0.47 0.42 0.35 0.34 0.36 0.39 0.38 0.35 0.35 0.35", "LAK, whole hole": "0.00 0.00 0.00 0.00 0.00 0.00 0.02 0.13 0.35 0.58 0.70 0.70 0.72 0.91 1.04 1.02 1.03 1.01 0.92 0.92 0.80 0.61 0.50 0.42 0.39 0.39 0.38 0.36 0.34 0.33 0.34 0.35 0.37 0.32 0.27 0.27 0.30 0.34 0.34 0.32 0.32"}, "peaks_in_eV_(and_Mb)": {"r²SCAN, whole hole": "533.3 (0.76), 536.3 (1.09), 543.9 (0.38)", "r²SCAN, half a hole": "536.2 (1.32), 546.1 (0.39)", "LAK, whole hole": "535.0 (1.04), 543.9 (0.37)"}, "edge_eV": {"r²SCAN, whole hole": 531.93, "r²SCAN, half a hole": 531.92, "LAK, whole hole": 531.8}, "mean_energy_eV": {"r²SCAN, whole hole": 538.28, "r²SCAN, half a hole": 538.56, "LAK, whole hole": 538.21}}, "change_from_the_perfect_film_eV": {"edge": {"r²SCAN, whole hole": 0.05, "r²SCAN, half a hole": -0.26, "LAK, whole hole": 0.02}, "mean energy": {"r²SCAN, whole hole": -0.24, "r²SCAN, half a hole": -0.36, "LAK, whole hole": -0.25}}, "run_times": ["r²SCAN ground state, with core levels and field gradients, in VASP, 2 runs (167 to 168 atoms): 451 to 685 s each on 16 vCPUs (AMD EPYC, Intel Xeon).", "r²SCAN single point with a core hole, and its absorption at that density, in VASP, 2 runs (167 to 168 atoms): 2,015 to 2,276 s each on 16 vCPUs (Intel Xeon).", "r²SCAN single point with half a core hole, and its absorption at that density, in VASP, 2 runs (167 to 168 atoms): 1,683 to 2,207 s each on 16 vCPUs (AMD EPYC).", "LAK single point with a core hole, and its absorption at that density, in VASP, 2 runs (167 to 168 atoms): 1,721 to 2,315 s each on 16 vCPUs (Intel Xeon).", "LAK ground state, with core levels and field gradients, in VASP, 2 runs (167 to 168 atoms): 470 to 734 s each on 16 vCPUs (AMD EPYC)."]}